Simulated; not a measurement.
{"formula": "K2Cd2Te2Se", "space_group": "C2/m", "property": "spin–orbit splittings at the band edges", "method": {"name": "r²SCAN with spin–orbit coupling", "program": "dft", "known_error": "In our tests on 11 semiconductors with no atom heavier than tellurium, r²SCAN's split-off energies were typically 5% under the measured ones (in Carrier and Wei, arXiv:cond-mat/0403409), while its gaps are usually too narrow, and its spin splittings have had only one test against measurement (Sakano et al., arXiv:1205.3005)."}, "notes": ["The bands, and so the gap, were made self-consistent with spin–orbit coupling, with no atom moved.", "The crystal has an inversion, which with time reversal keeps every level twofold, so no band's spins are split.", "The remaining notes are on the crystal's structure and ground state.", "The gap in r²SCAN+rVV10 is typically 20 to 30% too narrow, by our tests.", "With spin–orbit coupling a gap in r²SCAN+rVV10 is usually too narrow, so it needn't be nearer the real one than the gap without."], "structure": {"cell": {"a": 14.835, "b": 4.559, "c": 8.277, "beta": 121.91}, "sites": [["K", "4i", 0.4388, 0, 0.6846], ["Cd", "4i", 0.194, 0, 0.0798], ["Te", "4i", 0.1823, 0, 0.7143], ["Se", "2a", 0, 0, 0]], "relaxed_in": "r²SCAN+rVV10", "starting_structure": "a calculated one from the Alexandria database"}, "values": {"r²SCAN_gap_without_the_coupling_eV": 1.93, "r²SCAN_gap_with_the_coupling_eV": 1.76, "valence_top_at": "Γ", "conduction_bottom_at": "Γ", "valence_spin_splitting_meV": 0, "valence_spin_splitting_coefficient_α_eV_Å": 0, "conduction_spin_splitting_meV": 0, "conduction_spin_splitting_coefficient_α_eV_Å": 0}, "ground_state": {"method": "r²SCAN+rVV10", "program": "dft", "energy_above_hull_meV_per_atom": 19, "magnetic_order": "none"}, "notes_on_the_results": {"notes": ["Without the coupling, the valence edge at Γ has three levels within 157 meV. With it, the second pair of levels there lies 80 meV lower than the first, and the third 622 meV lower. The closest fit to one threefold level has a split-off energy of 570 meV. That doesn't count as a value, since without the coupling another level lies 648 meV lower, and the coupling here may be strong enough to mingle the two.", "Without the coupling, the conduction edge isn't a threefold level that lies clear of the other bands, so it gets no split-off energy."]}, "run_times": {"this_property": ["r²SCAN single point, 2 runs (7 atoms): 12 s (45 k-points) and 24 s (189 k-points) on 4 vCPUs (Intel Xeon).", "r²SCAN single point with band energies, 3 runs (7 atoms, 45 k-points): from 9 s (bands at 10 k-points) to 43 s (bands at 100 k-points) on 4 vCPUs (Intel Xeon), summing to 73 s.", "r²SCAN+SOC single point with band energies (7 atoms, 45 k-points, with a search for the band edges over many further k-points): 15 s on 16 vCPUs (Intel Xeon).", "Together these used 11 vCPU-minutes."]}}